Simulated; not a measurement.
{"formula": "V3SeI3Br4", "space_group": "P1", "property": "refractive index and optical absorption", "method": {"name": "r²SCAN+U+rVV10 by independent particles, moved to HSE06's gap, without excitons, local fields, phonons or spin–orbit coupling", "program": "dft", "known_error": "We have no test on magnets, and in our tests on 54 other crystals with direct gaps over 1.2 eV, it missed the refractive index measured below the gap by 3% on average."}, "notes": ["Spin–orbit coupling, which is left out, narrows the band gap by an estimated 0.11 eV, and may move the onsets by as much.", "HSE06 can hold up moments and open a false gap in a compound that is really a metal, as many with one d electron or a mixed valence are.", "The onsets share the error of HSE06's gap. In our tests on 44 magnetic insulators of 3d metals, HSE06 missed the measured gap, mostly an edge of absorption, by 0.7 eV on average, and was usually too wide.", "Coordinates of k are in the reciprocal axes of the conventional cell.", "The remaining notes are on the crystal's structure and ground state.", "In our tests on five chlorides and bromides, the gap in r²SCAN with a U was up to 1.5 eV too narrow.", "With spin–orbit coupling a gap in r²SCAN+U+rVV10 is usually too narrow, so it needn't be nearer the real one than the gap without.", "r²SCAN+U+rVV10 can choose the wrong magnetic order, or give one to a crystal that really has none.", "With a U, an order of the d orbitals can distort a crystal far more than it really does."], "caution": "Some of these results are doubtful; see the notes after them.", "structure": {"cell": {"a": 6.319, "b": 7.522, "c": 7.617, "alpha": 60.67, "beta": 89.56, "gamma": 89.44}, "sites": [["V", "1a", 0, 0, 0], ["V", "1a", 0.0011, 0.4642, 0.995], ["V", "1a", 0.9978, 0.9872, 0.4786], ["Se", "1a", 0.7713, 0.1423, 0.1621], ["I", "1a", 0.7474, 0.1512, 0.6548], ["I", "1a", 0.7507, 0.6497, 0.1526], ["I", "1a", 0.7535, 0.6447, 0.6575], ["Br", "1a", 0.2228, 0.8131, 0.8268], ["Br", "1a", 0.2271, 0.3082, 0.3132], ["Br", "1a", 0.2334, 0.8283, 0.3204], ["Br", "1a", 0.2405, 0.3084, 0.835]], "relaxed_in": "r²SCAN+U+rVV10 (U = 1 eV on V)", "starting_structure": "a calculated one, made by putting other elements into a structure from the Materials Project or the Crystallography Open Database and relaxing it with the learned potential PET-OMat"}, "values": {"refractive_index_at_long_wavelengths": 2.51, "electronic_permittivity": 6.29, "refractive_index_at_589_nm": 2.44, "refractive_index_at_589_nm_by_polarisation": {"at 49° from a": 2.26, "at 22° from b": 2.53, "at 42° from a": 2.53}, "birefringence_at_long_wavelengths": 0.373, "birefringence_at_589_nm": 0.275, "abbe_number": null, "onset_of_direct_absorption_at_1_per_μm_eV": 1.58, "onset_above_band_gap_eV": 0.08, "onset_of_direct_absorption_at_10_per_μm_eV": 1.63, "direct_absorption_at_589_nm_per_μm": 12, "efficiency_of_an_ideal_solar_cell_0.5_μm_thick_by_direct_absorption_percent": 29.0}, "ground_state": {"method": "r²SCAN+U+rVV10", "program": "dft", "energy_above_hull_meV_per_atom": 70, "magnetic_order": "ferromagnetic"}, "notes_on_the_results": {"notes": ["Every transition is moved up by 0.87 eV, which makes the least direct gap 1.58 eV, as in HSE06. The band gap in HSE06 is 1.50 eV, and without phonons nothing is absorbed between the two.", "The transition across r²SCAN+U+rVV10's least direct gap, at a point near k = (0.34, −0.09, 0.1), is weak: its Kane energy 2|p|²/m is 0.10 eV, as a mean over polarisations. The first transition at that point whose mean Kane energy is 1 eV or more lies 3.02 eV higher. But absorption is strong just above that gap, so the transition across the least direct gap doesn't describe the edge.", "The polarisations' onsets lie close together: their spread, from where one reaches 1 per μm to where all do, is 0.03 eV.", "Up to 9 eV, the mean ε₂, smoothed by 0.1 eV, has peaks of 3.6 at 1.8 eV and 5.2 at 5.1 eV.", "Light of 589 nm lies above the direct gap, so the index there is the real part of a complex one, which we haven't tested and which can change fast with the wavelength. The mean index doesn't rise from 656 nm to 486, where it is 2.52 and 2.51, so it has no Abbe number.", "Sunlight (AM1.5G) offers 28.8 mA/cm² above the band gap of 1.50 eV, of which a film 500 nm thick on a mirror, with no reflection at its front, absorbs 26.1 by direct transitions. With only the radiative loss of a perfect absorber with that gap, a film's efficiency would be 29.0%. That is as uncertain as the absorption near the edge.", "The shift exceeds the gap that it corrects, so the strength of the absorption near the edge is uncertain. Where that absorption is strong, the index is uncertain too, even at long wavelengths. In a magnet one shift for all transitions is crude, and those within an ion's own shell, which colour many such crystals, are missing. Local fields would lower the index and the absorption most for light polarised perpendicular to its layers. In our tests on four layered semiconductors, that index less the one within the layers was 0.2 to 0.6 too high, so a large birefringence may be half the real one, and a small one many times too small or of the wrong sign. If p, d or f levels of I form a band edge, spin–orbit coupling mixes them, which can brighten a weak or forbidden transition, though not one that parity forbids.", "The remaining notes are on the crystal's structure and ground state.", "The crystal's relaxation began in space group P3m1 with 11 atoms in the primitive cell, and didn't keep that symmetry."]}, "run_times": {"this_property": ["HSE06 single point with band energies (11 atoms, 36 k-points, bands at 11 k-points, spin-polarised): 89 s on 16 vCPUs (AMD EPYC).", "r²SCAN+U+rVV10 single point with independent-particle optics (11 atoms, 140 k-points, 142 bands, k·p interpolation between the k-points, spin-polarised): 3.4 min on 16 vCPUs (Intel Xeon).", "r²SCAN+U+rVV10 single point with independent-particle optics (11 atoms, 140 k-points, 1 k-point for the optics, 33 empty bands, spin-polarised): 5.0 min on 16 vCPUs (Intel Xeon).", "Together these used 2.6 vCPU-hours."]}}